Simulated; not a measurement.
{"formula": "Rb3AmO4", "space_group": "P2/c", "property": "relaxed structure and formation energy", "method": {"name": "r²SCAN", "program": "dft", "known_error": "On compounds of Pa to Cm in our tests, with or without rVV10, it missed over 50 measured formation enthalpies by 0.07 to 0.08 eV per atom and 147 volumes by 2.2% on average."}, "notes": ["DFT took every step of the relaxation. No distortion of lower symmetry was looked for, except any that an order of spins or orbitals brings, so the crystal may be unstable against one.", "The values with spin–orbit coupling rest on a further run, with no atom moved and the spins started along c. All the others leave it out. With Pa to Cm we haven't tested the coupling's effect on the formation energy against measurement, and it can differ much between functionals and between programs.", "The hull is built from a list of measured and predicted phases of these elements, in the same method. Most of those were relaxed by a learned potential and then loosely by DFT, which in a few left the potential's cell as it was.", "In our tests the cohesive energies of Th to Cm missed by up to 1 eV per atom.", "The density takes Am's mass number as 243.", "A label such as Rb1 counts that element's sites, in the structure's order.", "The formation energy is relative to bcc Rb, distorted double hcp Am (antiferromagnetic in r²SCAN, unlike the real metal) and O₂ molecules.", "Nearly all the compounds of Am from which the hull is built are copies of like elements' compounds, so a missing competing phase is likelier than usual.", "A partly filled 5f shell has several states in r²SCAN, and a calculation can end in one that is up to 0.1 eV per atom above the lowest, with another gap and another ranking of the magnetic orders. In our tests against measurement, r²SCAN bound trivalent americium too weakly, by about 0.8 eV for each Am atom, and tetravalent by 0.4. So it can make americium divalent where it really isn't.", "The moments on americium are the spins alone, without the orbital moment, which opposes the spin and is usually as large or larger. The real moments on americium, and their order, may be quite different, or they may vanish.", "Americium has no stable isotope, so this crystal is radioactive.", "r²SCAN can choose the wrong magnetic order, or give one to a crystal that really has none."], "caution": "Some of these results are doubtful; see the notes after them.", "structure": {"cell": {"a": 6.822, "b": 7.771, "c": 6.289, "beta": 108.42}, "sites": [["Rb", "2e", 0, 0.1166, 0.25], ["Rb", "2e", 0, 0.6372, 0.25], ["Rb", "2f", 0.5, 0.3886, 0.25], ["Am", "2f", 0.5, 0.8935, 0.25], ["O", "4g", 0.302, 0.2942, 0.5732], ["O", "4g", 0.3273, 0.0864, 0.0089]], "relaxed_in": "r²SCAN", "before_relaxation": {"source": "a guess, made by putting other elements into another crystal's structure, with its cell estimated from like compounds, by learned potentials and a fit to DFT's volumes", "space_group": "P2/c", "cell": {"a": 6.88, "b": 7.807, "c": 6.296, "beta": 108.71}, "sites": [["Rb", "2e", 0, 0.1178, 0.25], ["Rb", "2e", 0, 0.6464, 0.25], ["Rb", "2f", 0.5, 0.3902, 0.25], ["Am", "2f", 0.5, 0.8937, 0.25], ["O", "4g", 0.3034, 0.2922, 0.5736], ["O", "4g", 0.3274, 0.0851, 0.0115]]}}, "values": {"formation_energy_eV_per_atom": -2.048, "energy_above_hull_meV_per_atom": 0, "cohesive_energy_eV_per_atom": 4.03, "band_gap_eV": 0.5, "gap_is_direct": false, "least_direct_gap_eV": 0.65, "density_g_per_cm3": 5.92, "volume_Å3_per_atom": 19.77, "magnetic_order": "ferromagnetic", "kind_of_order_is_decided_in_this_method": false, "net_moment_μB_per_formula_unit": 4.0, "formation_energy_with_spin_orbit_eV_per_atom": -2.122, "band_gap_with_spin_orbit_eV": 0.5, "dimensions_of_bonding": 3, "is_polar": false, "nearest_neighbours_Å": {"Am–O": 2.06, "Rb–O": 2.69}, "neighbours": {"Rb1": "6 O (2 at 2.76, 2 at 2.80 and 2 at 3.08 Å)", "Rb2": "6 O (2 at 2.69, 2 at 3.15 and 2 at 3.58 Å, the nearest two 157° apart)", "Rb3": "6 O (2 at 2.84, 2 at 2.86 and 2 at 2.87 Å)", "Am": "6 O (2 at 2.06, 2 at 2.19 and 2 at 2.30 Å) [AmO₆ octahedron, uneven bonds, angles 75 to 99°]", "O1": "1 Am at 2.06 Å and 5 Rb (4 at 2.69 to 2.87 and 1 at 3.58 Å)", "O2": "2 Am at 2.19 and 2.30 Å (105° apart) and 4 Rb at 2.80 to 3.15 Å"}, "shortest_distances_of_other_pairs_Å": {"Am–Am": 3.55, "Rb–Rb": 3.59, "Rb–Am": 3.83}, "lowest_mixture_of_other_formulas": [{"formula": "Rb4AmO5", "space_group": "P-1", "share_of_atoms": 0.625, "formation_energy_eV_per_atom": -1.897, "structure_is_by_analogy": true}, {"formula": "Rb2AmO3", "space_group": "C2/m", "share_of_atoms": 0.375, "formation_energy_eV_per_atom": -2.236, "structure_is_by_analogy": true}], "energy_above_that_mixture_meV_per_atom": -24}, "notes_on_the_results": {"notes": ["Through its 6 O, Am shares edges with 2 Am. That count leaves out Rb.", "Another structure of this formula, one built by analogy with a form of Na₃UO₄, in space group Cmmm, lies 13 meV per atom above the crystal.", "The relaxed crystal is itself among the listed phases, one built by analogy with a form of Rb₃PuO₄.", "The magnetic order is undecided, since the lowest states are too close to rank with confidence.", "The band gap is indirect, from the zone-boundary point k = (0.5, 0, −0.5) to the zone-boundary point k = (0.5, 0.5, 0). Both edges of the gap belong to the majority spin. The least direct gap within one spin lies at the zone-boundary point k = (0.5, 0, 0). r²SCAN puts the filled 5f levels of americium too high and the empty ones too low, so the real gap may be much wider than r²SCAN's, as it was by 1.5 to 2 eV in our tests of three dioxides. Here k is in the reciprocal axes of the conventional cell.", "Spin–orbit coupling changes the gap by at most a third, and on average narrows the direct gaps by under a third of the least one, so the bands are taken not to be inverted by it."]}, "run_times": {"relaxation_and_ground_state": ["r²SCAN single point, 6 runs (16 atoms, spin-polarised): from 55 s (48 k-points, light settings) to 1.9 min (40 k-points, light settings) on 4 vCPUs (Intel Xeon), summing to 6.8 min.", "r²SCAN single point, 12 runs (spin-polarised): from 23 s to 60 s (both of those: 32 atoms, 20 k-points, light settings) on 16 vCPUs (Intel Xeon), summing to 7.6 min.", "r²SCAN relaxation (16 atoms, 60 k-points, spin-polarised, 8 steps): 2.7 min on 16 vCPUs (Intel Xeon).", "r²SCAN single point with band energies, 3 runs (16 atoms, spin-polarised): from 20 s (40 k-points, bands at 20 k-points) to 81 s (120 k-points, bands at 163 k-points) on 16 vCPUs, summing to 2.8 min.", "r²SCAN+SOC single point with band energies, 2 runs (16 atoms, 40 k-points): 1.7 min (bands at 20 k-points) and 13 min (with a search for the band edges over many further k-points) on 16 vCPUs.", "Together these used 7.9 vCPU-hours."]}}